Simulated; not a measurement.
{"material": "amorphous SiO₂/largely crystalline HfO₂ with an oxide layer of 75% Y and 25% Sr", "family": "dipole layers between amorphous silica and largely crystalline hafnia", "design": {"dopant": "Sr", "codopant": "Y", "share": 75}, "added_cations_1e14_per_cm2": {"Sr": 1.81, "Y": 5.44}, "method": "Learned potentials made this structure. NEP89 quenched the two films, and PET-MAD relaxed them, and then, with every mass set to 25 u, melted the middle of the stack at 5000 K, held it at 3200 K for 4.5 ps, cooled it to 1400 K in 9 ps and then to 100 K, and relaxed it. r²SCAN at 500 eV (PAW, Γ point, dipole correction) then relaxed it for up to 12 steps, towards 0.12 eV/Å. Atoms tagged 0 stayed where the potentials put them, and those tagged 2 moved as one body. The undoped stacks' and crystalline oxides' values were calculated beforehand in the DFT code, with the same PAW files. A threshold shift is the vacuum step of a blank, which is the same stack with a layer of HfO₂, less this stack's.", "check_against_measurements": "This method missed its check: for six elements, differences between mean shifts were 0.32 V off, where 0.25 was allowed and predicting no change gives 0.44. That supports a large change's direction, and not its size. The other quantities are unchecked. Measured with Sr alone, in other stacks: the most negative of five caps of unknown dose (Kirsch et al., Applied Physics Letters, 2008), whose shifts were 0.25 to 0.6 V in size (Sivasubramani et al., VLSI Symposium 2007). Measured with Y alone, in other stacks: −0.14 V for 0.1 nm of its oxide, and −0.22 V for 0.7 nm (Zheng et al., IEEE Transactions on Electron Devices, 2022).", "limits": "There is no silicon channel, gate metal or fixed charge, and the layer was put at the interface by hand. The potentials have no explicit long-range electrostatics. PET-MAD's energies favour large dipoles more than r²SCAN's do, so it probably exaggerates differences between layers. The slab's free faces can set its gap. The melt's height is fixed by an assumed volume for each oxide, which the added thickness mostly repeats.", "note": "This is one small glass. Its step scatters from glass to glass by 0.6 to 1.2 V, depending on the layer, so only the mean of many is a prediction. A state's shares are as the DFT code divides it among the atoms, and another division would give other shares.", "zero_of_the_shifts": "The blank only adds HfO₂ to HfO₂, which should shift nothing, yet its vacuum step lies 0.26 ± 0.05 V from that of the stack with no layer, for an unknown cause. So the zero of these shifts is unsure by about that much, and those from the blank were mostly more negative than the measured ones.", "threshold_shift_of_all_cells_V": {"mean": -0.587, "standard_error": 0.08, "cells": 128, "mean_from_the_stack_with_no_layer": -0.322}, "r2SCAN": {"vacuum_step_hafnia_less_silica_eV": -0.82, "slab_gap_eV": 4.147, "highest_filled_state_shares": {"Si": 0.05, "O": 0.94, "Hf": 0.0, "Y": 0.0, "Sr": 0.01}, "lowest_empty_state_shares": {"Si": 0.0, "O": 0.41, "Hf": 0.57, "Y": 0.01, "Sr": 0.0}, "threshold_shift_V": -1.202, "largest_force_left_eV_per_angstrom": 0.106, "dopants": {"Sr": {"effective_coordination_number": 4.63, "oxygen_bond_angstrom": 2.462, "share_of_its_oxygens_on_Si": 0.6, "share_of_its_oxygens_on_Hf": 0.4}, "Y": {"effective_coordination_number": 5.65, "oxygen_bond_angstrom": 2.282, "share_of_its_oxygens_on_Si": 0.44, "share_of_its_oxygens_on_Hf": 0.67}}, "Si_O_Si_bridges": 41, "oxygens_on_one_Si": 14, "O_O_bonds": 0}, "structure_from_the_learned_potentials": {"cell_angstrom": [10.5, 10.5, 29.0], "elements": "Si O Si O Si O Si Si O O O Si O Si O O O Si O O O O Si O Si O O O O Si O O O O O O Si Si Si Si Si O O O O O Si O O O O O O O O O Si O O O Si Si O O O Si O Si O O Si Si O O Hf Hf O O Hf O Hf O O O O Hf Hf O Hf O Hf O O Hf O O O O O Hf O Hf O O O O Hf O O O O Hf O O Hf O O Hf Hf O O Hf O Hf Hf O Hf O O O Hf O O O Hf O O O O O O Hf Hf O O Y Y O O O Y Y O O O Y O Y O O O Sr Sr", "tags": "0101000011111101111111011001100100101110100001111000001000010100110100101212211221211221122211122111212111112212111122111222121212212212221212221111111111111111111", "positions_angstrom": [[3.743, 9.258, 7.137], [1.733, 5.266, 11.591], [0.996, 9.025, 6.296], [4.238, 2.409, 10.987], [5.669, 6.847, 7.304], [3.729, 0.395, 7.351], [1.188, 6.043, 5.976], [9.689, 3.949, 5.745], [8.758, 9.357, 12.854], [2.941, 0.615, 12.166], [6.872, 3.153, 11.683], [8.734, 1.172, 9.17], [1.378, 7.666, 10.175], [1.51, 4.02, 10.53], [6.398, 7.084, 8.729], [0.094, 7.14, 12.47], [5.49, 0.05, 11.405], [6.343, 4.678, 11.394], [0.196, 4.483, 9.739], [9.038, 10.395, 10.141], [5.974, 5.164, 12.884], [5.184, 1.569, 13.379], [3.985, 4.706, 6.098], [8.278, 1.175, 12.226], [4.488, 1.162, 11.977], [5.349, 4.508, 5.172], [6.988, 3.467, 7.006], [8.878, 2.506, 10.072], [1.359, 2.464, 11.046], [10.188, 5.199, 8.411], [9.614, 4.097, 7.372], [0.316, 0.26, 12.068], [8.946, 6.193, 8.695], [3.477, 3.138, 6.336], [5.046, 8.396, 13.07], [4.702, 2.614, 8.418], [4.055, 3.256, 16.375], [1.44, 6.917, 11.659], [4.252, 3.412, 9.75], [4.295, 1.884, 7.034], [8.454, 2.701, 11.613], [2.595, 9.152, 5.988], [4.532, 5.652, 7.348], [8.241, 4.316, 5.04], [0.747, 9.041, 7.907], [2.765, 3.997, 9.504], [3.528, 8.174, 13.695], [7.667, 8.034, 10.608], [2.724, 7.657, 12.343], [8.18, 1.117, 6.002], [0.695, 7.567, 5.629], [9.844, 1.242, 8.011], [0.072, 10.287, 5.808], [0.232, 5.026, 5.159], [1.767, 10.375, 9.956], [2.716, 5.594, 5.573], [6.854, 4.629, 5.854], [5.634, 1.477, 6.221], [7.288, 1.22, 8.412], [5.164, 4.653, 10.264], [9.772, 1.103, 6.36], [9.249, 10.437, 11.766], [5.046, 8.304, 6.801], [3.22, 8.6, 8.53], [7.528, 5.448, 10.649], [7.766, 6.76, 9.699], [6.85, 6.189, 6.364], [1.711, 8.924, 9.207], [0.929, 5.877, 7.588], [10.278, 2.436, 5.561], [1.614, 0.849, 11.283], [7.044, 1.832, 6.916], [8.777, 5.788, 17.963], [3.031, 3.11, 21.947], [8.235, 2.862, 19.851], [1.782, 6.602, 23.534], [5.886, 4.856, 23.958], [4.038, 3.108, 18.024], [3.184, 10.181, 19.701], [0.636, 4.853, 23.96], [1.783, 3.104, 23.534], [6.506, 6.576, 16.584], [8.281, 3.104, 21.948], [9.588, 10.404, 18.286], [7.495, 1.22, 14.903], [9.694, 8.352, 22.43], [7.033, 3.105, 23.534], [0.648, 6.28, 19.333], [3.114, 3.008, 19.828], [0.638, 8.353, 23.954], [4.445, 8.356, 22.429], [5.56, 10.106, 22.144], [4.426, 1.413, 20.216], [2.336, 6.165, 16.022], [9.135, 9.134, 15.822], [0.638, 1.355, 23.957], [8.28, 6.607, 21.947], [9.624, 1.353, 20.336], [2.947, 6.715, 17.794], [7.483, 8.472, 16.807], [3.079, 4.858, 23.906], [7.212, 4.769, 17.044], [0.308, 6.601, 22.144], [4.236, 10.323, 18.012], [7.68, 8.084, 18.947], [3.718, 8.272, 20.221], [8.291, 9.998, 19.651], [0.86, 7.164, 15.065], [0.31, 3.105, 22.144], [3.029, 10.104, 21.946], [0.716, 4.957, 16.472], [9.695, 4.852, 22.431], [1.954, 1.3, 20.144], [3.72, 4.942, 20.224], [0.018, 4.596, 18.198], [8.174, 4.025, 15.544], [8.33, 1.358, 23.906], [1.781, 10.103, 23.531], [9.035, 6.75, 19.777], [5.619, 3.727, 16.043], [6.407, 8.869, 15.228], [9.695, 1.355, 22.43], [5.887, 1.354, 23.959], [7.031, 6.605, 23.533], [0.547, 1.242, 18.701], [3.08, 8.355, 23.904], [2.687, 6.602, 19.734], [3.079, 1.356, 23.899], [9.404, 2.802, 18.131], [8.327, 4.856, 23.902], [4.445, 4.856, 22.431], [9.278, 4.712, 20.284], [8.33, 8.355, 23.906], [8.279, 10.106, 21.948], [9.79, 8.048, 14.159], [5.559, 3.105, 22.145], [3.03, 6.605, 21.947], [5.888, 8.357, 23.957], [8.391, 6.786, 14.39], [0.306, 10.104, 22.144], [6.804, 3.563, 18.624], [4.447, 1.355, 22.428], [7.033, 10.105, 23.535], [5.559, 6.607, 22.143], [3.131, 4.36, 15.706], [6.673, 3.048, 14.171], [5.661, 1.395, 18.187], [2.876, 9.348, 14.549], [7.115, 1.163, 19.835], [1.392, 3.34, 18.885], [9.062, 0.83, 16.336], [2.657, 0.042, 16.351], [0.752, 1.24, 16.629], [3.777, 6.882, 14.695], [9.695, 8.509, 20.388], [6.59, 10.249, 13.525], [1.706, 10.0, 18.409], [6.086, 6.82, 14.387], [3.92, 1.726, 15.932], [7.191, 10.313, 17.578], [9.284, 3.568, 12.602], [10.079, 4.9, 14.272], [5.24, 8.405, 10.591]]}, "structure_after_r2SCAN": {"cell_angstrom": [10.5, 10.5, 29.0], "elements": "Si O Si O Si O Si Si O O O Si O Si O O O Si O O O O Si O Si O O O O Si O O O O O O Si Si Si Si Si O O O O O Si O O O O O O O O O Si O O O Si Si O O O Si O Si O O Si Si O O Hf Hf O O Hf O Hf O O O O Hf Hf O Hf O Hf O O Hf O O O O O Hf O Hf O O O O Hf O O O O Hf O O Hf O O Hf Hf O O Hf O Hf Hf O Hf O O O Hf O O O Hf O O O O O O Hf Hf O O Y Y O O O Y Y O O O Y O Y O O O Sr Sr", "tags": "0101000011111101111111011001100100101110100001111000001000010100110100101212211221211221122211122111212111112212111122111222121212212212221212221111111111111111111", "positions_angstrom": [[3.743, 9.258, 7.137], [1.745, 5.178, 11.543], [0.996, 9.025, 6.296], [4.078, 2.217, 10.923], [5.669, 6.847, 7.304], [3.729, 0.395, 7.351], [1.188, 6.043, 5.976], [9.689, 3.949, 5.745], [8.738, 9.172, 12.852], [2.748, 0.639, 12.323], [6.677, 2.928, 11.369], [8.738, 1.069, 9.159], [1.415, 7.604, 10.136], [1.451, 3.94, 10.498], [6.398, 7.084, 8.729], [0.066, 7.04, 12.354], [5.182, -0.194, 11.465], [6.272, 4.509, 11.318], [0.136, 4.463, 9.747], [9.0, 10.213, 10.04], [6.066, 4.927, 12.853], [5.16, 1.486, 13.329], [3.985, 4.706, 6.098], [7.983, 0.863, 12.055], [4.331, 1.045, 12.015], [5.349, 4.508, 5.172], [6.988, 3.467, 7.006], [8.952, 2.327, 10.162], [1.232, 2.428, 11.086], [10.188, 5.199, 8.411], [9.614, 4.097, 7.372], [0.134, 0.239, 12.03], [8.946, 6.193, 8.695], [3.477, 3.138, 6.336], [5.08, 8.092, 13.079], [4.702, 2.614, 8.418], [4.143, 3.042, 16.339], [1.442, 6.823, 11.607], [4.147, 3.304, 9.764], [4.295, 1.884, 7.034], [8.203, 2.425, 11.579], [2.595, 9.152, 5.988], [4.532, 5.652, 7.348], [8.241, 4.316, 5.04], [0.747, 9.041, 7.907], [2.658, 3.844, 9.432], [3.561, 7.907, 13.697], [7.613, 7.857, 10.719], [2.733, 7.519, 12.318], [8.18, 1.117, 6.002], [0.695, 7.567, 5.629], [9.844, 1.242, 8.011], [0.072, 10.287, 5.808], [0.232, 5.026, 5.159], [1.735, 10.326, 10.019], [2.716, 5.594, 5.573], [6.854, 4.629, 5.854], [5.634, 1.477, 6.221], [7.288, 1.22, 8.412], [4.965, 4.584, 10.34], [9.772, 1.103, 6.36], [9.12, 10.216, 11.692], [5.046, 8.304, 6.801], [3.22, 8.6, 8.53], [7.42, 5.267, 10.495], [7.731, 6.665, 9.708], [6.85, 6.189, 6.364], [1.71, 8.904, 9.213], [0.929, 5.877, 7.588], [10.278, 2.436, 5.561], [1.488, 0.812, 11.333], [7.044, 1.832, 6.916], [8.823, 5.554, 17.934], [3.062, 2.864, 21.902], [8.282, 2.608, 19.812], [1.813, 6.356, 23.489], [5.916, 4.61, 23.912], [4.129, 2.924, 17.989], [3.23, 9.939, 19.658], [0.666, 4.607, 23.915], [1.814, 2.858, 23.488], [6.559, 6.379, 16.575], [8.311, 2.858, 21.903], [9.656, 10.17, 18.224], [7.501, 0.984, 14.86], [9.725, 8.106, 22.384], [7.063, 2.858, 23.489], [0.699, 6.033, 19.296], [3.181, 2.774, 19.779], [0.669, 8.107, 23.909], [4.476, 8.11, 22.384], [5.59, 9.86, 22.099], [4.477, 1.173, 20.164], [2.327, 5.85, 15.957], [9.194, 8.906, 15.775], [0.668, 1.109, 23.912], [8.31, 6.361, 21.902], [9.678, 1.105, 20.289], [2.976, 6.379, 17.719], [7.536, 8.252, 16.768], [3.109, 4.612, 23.861], [7.241, 4.562, 17.043], [0.339, 6.355, 22.099], [4.298, 10.06, 17.986], [7.751, 7.86, 18.892], [3.748, 8.015, 20.153], [8.363, 9.764, 19.598], [0.882, 6.878, 14.936], [0.341, 2.859, 22.098], [3.06, 9.858, 21.901], [0.677, 4.705, 16.403], [9.726, 4.606, 22.386], [2.009, 1.071, 20.085], [3.789, 4.704, 20.185], [0.06, 4.344, 18.167], [8.236, 3.78, 15.592], [8.36, 1.112, 23.86], [1.812, 9.857, 23.486], [9.101, 6.509, 19.738], [5.632, 3.674, 15.95], [6.444, 8.638, 15.197], [9.726, 1.109, 22.385], [5.918, 1.108, 23.914], [7.062, 6.359, 23.488], [0.606, 1.015, 18.646], [3.11, 8.108, 23.859], [2.742, 6.341, 19.674], [3.11, 1.11, 23.854], [9.469, 2.544, 18.099], [8.357, 4.61, 23.857], [4.476, 4.61, 22.385], [9.329, 4.461, 20.232], [8.361, 8.109, 23.861], [8.31, 9.86, 21.903], [9.784, 7.814, 14.117], [5.59, 2.859, 22.1], [3.061, 6.359, 21.902], [5.919, 8.111, 23.911], [8.424, 6.518, 14.347], [0.337, 9.858, 22.099], [6.863, 3.312, 18.578], [4.478, 1.108, 22.383], [7.064, 9.859, 23.49], [5.589, 6.361, 22.097], [3.077, 4.014, 15.661], [6.764, 2.865, 14.149], [5.71, 1.14, 18.138], [2.99, 9.117, 14.556], [7.176, 0.915, 19.783], [1.473, 3.125, 18.822], [9.104, 0.612, 16.283], [2.748, -0.158, 16.331], [0.828, 1.016, 16.57], [3.772, 6.578, 14.645], [9.745, 8.274, 20.342], [6.479, 10.058, 13.52], [1.767, 9.768, 18.353], [6.116, 6.559, 14.397], [4.164, 1.474, 15.974], [7.262, 10.092, 17.523], [8.772, 3.22, 12.816], [10.049, 4.616, 14.227], [5.119, 8.159, 10.644]]}, "run_times": ["melt and quench of 2 cells with the learned potential PET-MAD, 64 runs (163 atoms): 2,223 to 6,086 s each on 4 vCPUs (AMD EPYC, Intel Xeon).", "r²SCAN relaxation, 128 runs (163 atoms): 107 to 1,267 s each on 16 vCPUs (AMD EPYC, Intel Xeon).", "HSE06 single point, 4 runs (163 atoms): 440 to 743 s each on 16 vCPUs (AMD EPYC)."]}